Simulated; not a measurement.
{"formula": "HfPdZn2", "space_group": "F-43m", "property": "plasma frequency and Fermi velocity", "method": {"name": "r²SCAN", "program": "The DFT code and BoltzTraP2 26.3.1", "known_error": "In our tests on 28 metals, its plasma frequencies missed the measured ones by 13% in the median and were mostly too high, most of all in the magnets Fe and FeSn, at 1.7 and 2.6 times the measured."}, "notes": ["BoltzTraP2 interpolated the bands from 120 irreducible k-points. The sums over the Fermi surface are at 300 K, without spin–orbit coupling. The plasma frequency is Drude's, unscreened. All electrons are taken to have one mean free path λ, which isn't calculated. Correlations that make electrons heavier are left out."], "values": {"plasma_frequency_eV": 4.3, "rms_fermi_velocity_1e5_m_per_s": 5.53, "resistivity_times_mean_free_path_1e-16_ohm_m2": 15.6}, "structure": {"cell": {"a": 6.32}, "sites": [["Hf", "4a", 0, 0, 0], ["Pd", "4c", 0.25, 0.25, 0.25], ["Zn", "4b", 0.5, 0.5, 0.5], ["Zn", "4d", 0.75, 0.75, 0.75]], "relaxed_in": "r²SCAN", "starting_structure": "a calculated one from the Open Quantum Materials Database"}, "ground_state": {"method": "r²SCAN", "program": "dft", "energy_above_hull_meV_per_atom": 42, "magnetic_order": "none"}, "notes_on_the_results": {"notes": ["On their own k-mesh, these sums have 0.37 states per eV and atom at the Fermi level."]}, "run_times": {"this_property": ["r²SCAN single point with band energies, 3 runs (4 atoms, 9×9×9 k-mesh): from 8 s (bands at 56 k-points) to 12 s (bands at 320 k-points) on 4 vCPUs (AMD EPYC), summing to 29 s.", "BoltzTraP2, band interpolation and Boltzmann transport, 2 runs (4 atoms, 3 bands): 6 s (120 irreducible k-points) and 7 s (56 irreducible k-points) on 4 vCPUs (Intel Xeon).", "Together these used 2.8 vCPU-minutes."]}}